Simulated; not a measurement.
{"conductor": "Cu (fcc)", "boundary": "Σ19 (331)[1-10] symmetric tilt boundary", "disorientation_deg": 26.5, "guest": "C", "series": ["The resistance that guests add to the Σ19 (331)[1-10] symmetric tilt boundary of Cu (fcc)", "The resistance that C adds to conductors' grain boundaries"], "method": "Landauer transmission at zero bias between two semi-infinite perfect crystals, from plane-wave PAW DFT in our DFT code, in r²SCAN, PBEsol and LAK (the meta-GGA of Lebeda, Aschebrock and Kümmel), all on one structure. The junction's potential comes from a slab of 131 atoms, with about 15 Å or more of each crystal, k-points that span 38 Å or more, a Gaussian smearing of 0.1 eV and no search for lower electronic states. Each crystal's potential comes from a bulk run of its own. The plane waves fade out smoothly around 450 eV in r²SCAN, 390 eV in PBEsol and 570 eV in LAK. The conductance per area, G, is averaged over the electrons' energies at 300 K, with the atoms at rest, and is summed over 796 inequivalent k-points in r²SCAN, which the program refined. With G₁ and G₂ the perfect crystals' ballistic conductances, the specific resistance is 1/G − (1/G₁ + 1/G₂)/2, a formula that takes the arriving electrons' directions to be randomised. 1 fΩ m² is 10⁻¹⁵ Ω m². Those sizes and methods are of the cell with 3.59 guests per nm². The clean boundary has the same cutoffs, in its own repeat.", "structure_found_by": "The clean boundary is flat, ordered and at 0 K. 4,883 trials on interatomic potentials, ranked by the learned potential PET-MAD, proposed its forms. r²SCAN relaxed the best in a periodic bicrystal, whose boundaries are about 12 Å apart, and this is the lowest that ended soundly, or the simplest that ties with it. It was then set between two perfect crystals at r²SCAN's lattice, which were held at the offset of that bicrystal's grains, and r²SCAN relaxed the 24 Å between them again, in a slab with about 7 Å or more of each. At 0.9 guests per nm², a learned potential proposed the guest's sites, r²SCAN relaxed 7 of them, and the lowest sound one was taken. Each denser cell starts from that site in a smaller repeat, with no new search, so it needn't be the lowest form at its coverage, and whether it would form wasn't calculated. Every cell was relaxed as a bicrystal with guests at one of its two boundaries, whose grains could part and slide, and then between perfect crystals as the clean one was. The guests are an ordered array, and not a random one. The dilute guest had no moment over 0.1 μB, so no cell has spin.", "tests": "On 15 ordered grain boundaries in 11 conductors, 25 Å of each crystal in the slab changed the resistance by at most 0.5%. Relaxing a region about 10 Å thicker around each of those boundaries changed its resistance by at most 2%. As a second code, SIESTA with TBtrans repeated 200 of our smaller ordered boundaries in PBEsol, on the same structures and by the same formula. Of those, 95 had a guest, and 183 were drawn at random. It gave no result on 2 more. Our DFT code's whole resistance differed from SIESTA's by a median 1.3%, and by at most 20%. In seven null tests, in which the guest was the host's own atom in a shaken supercell, the resistance came within 1.5% of the clean boundary's, and our margin for a real change is twice that. Without the refined run, what the guests add in the main method moved by a median 0.2% of the clean boundary's resistance, and by at most 3%, in 51 cells of 19 cases. A null test at copper's coherent twin was then 3.6% off, so without that run the margin is 7% at a boundary that reflects under a tenth.", "lab_check": "We found no usable measurement of what a known amount of an impurity adds to a boundary's resistance. On elemental metals' clean boundaries this method missed its lab check, as in earlier studies, since real polycrystals resisted up to several times as much.", "the_dilute_site": {"about": "In r²SCAN, PBEsol and RPBE, on r²SCAN's structures, scaled to each method's lattice, at a fixed length and at 0 K. A negative energy favours the boundary over the guest's lowest site in the bulk. In 20 tests, twice the area moved such an energy by about 0.04 eV on average (3 to 6% of the mean size), and by 0.2 eV at most. The lab check above isn't of these energies.", "sort": "an added atom", "distance_from_the_boundary's_plane_A": 0.12, "segregation_energy_eV": {"r²SCAN": -0.95, "PBEsol": -0.98, "RPBE": -0.63}}, "by_coverage": [{"guests_per_nm2": 0.9, "guests'_spacing_along_their_rows_and_between_those_A": [10.1, 11.0], "doubts": ["Some of these results are doubtful; see the notes after them."], "results": {"r²SCAN": {"specific_resistance_fOhm_m2": 0.303, "conductance_per_fOhm_m2": 0.8563, "perfect_crystal's_ballistic_conductance_per_fOhm_m2": 1.16, "percent_of_channels_reflected": 25.9, "program's_estimate_of_the_k_sum's_error_in_the_conductance_percent": 0.6}, "PBEsol": {"specific_resistance_fOhm_m2": 0.297, "conductance_per_fOhm_m2": 0.8611, "perfect_crystal's_ballistic_conductance_per_fOhm_m2": 1.16, "percent_of_channels_reflected": 25.6, "program's_estimate_of_the_k_sum's_error_in_the_conductance_percent": 0.6}, "LAK": {"specific_resistance_fOhm_m2": 0.315, "conductance_per_fOhm_m2": 0.8458, "perfect_crystal's_ballistic_conductance_per_fOhm_m2": 1.15, "percent_of_channels_reflected": 26.7, "program's_estimate_of_the_k_sum's_error_in_the_conductance_percent": 0.7}}, "clean_boundary's_specific_resistance_fOhm_m2": {"r²SCAN": 0.255, "PBEsol": 0.252, "LAK": 0.264}, "added_resistance_fOhm_m2": {"r²SCAN": 0.048, "PBEsol": 0.045, "LAK": 0.052}, "added_as_percent_of_the_clean": {"r²SCAN": 19, "PBEsol": 18, "LAK": 20}, "agreement": "All 3 methods with a value have it raise the resistance, by 18% to 20%.", "in_r²SCAN": {"guest's_neighbours_within_1.25_times_its_shortest_bonds_A": {"Cu": [2.04, 2.08, 2.08, 2.11, 2.14, 2.14, 2.15, 2.15]}, "widening_over_the_clean_boundary_A": 0.04, "grains'_slide_from_the_start_A": 0.02, "largest_change_in_a_distance_under_3.5_A_from_the_start_A": 0.02, "guest's_Bader_charge_e": -1.03}, "notes_on_the_results": {"doubts": ["In r²SCAN and PBEsol and LAK this cell or the clean one lacks the second, refined self-consistent run, so their difference is less sure."]}}, {"guests_per_nm2": 3.59, "guests'_spacing_along_their_rows_and_between_those_A": [2.5, 11.0], "doubts": ["Some of these results are doubtful; see the notes after them."], "results": {"r²SCAN": {"specific_resistance_fOhm_m2": 0.398, "conductance_per_fOhm_m2": 0.792, "perfect_crystal's_ballistic_conductance_per_fOhm_m2": 1.16, "percent_of_channels_reflected": 31.5, "program's_estimate_of_the_k_sum's_error_in_the_conductance_percent": 0.5}, "PBEsol": {"specific_resistance_fOhm_m2": 0.387, "conductance_per_fOhm_m2": 0.7992, "perfect_crystal's_ballistic_conductance_per_fOhm_m2": 1.16, "percent_of_channels_reflected": 30.9, "program's_estimate_of_the_k_sum's_error_in_the_conductance_percent": 0.4}, "LAK": {"specific_resistance_fOhm_m2": 0.417, "conductance_per_fOhm_m2": 0.78, "perfect_crystal's_ballistic_conductance_per_fOhm_m2": 1.16, "percent_of_channels_reflected": 32.5, "program's_estimate_of_the_k_sum's_error_in_the_conductance_percent": 0.5}}, "clean_boundary's_specific_resistance_fOhm_m2": {"r²SCAN": 0.255, "PBEsol": 0.252, "LAK": 0.264}, "added_resistance_fOhm_m2": {"r²SCAN": 0.144, "PBEsol": 0.135, "LAK": 0.153}, "added_as_percent_of_the_clean": {"r²SCAN": 56, "PBEsol": 54, "LAK": 58}, "agreement": "All 3 methods with a value have it raise the resistance, by 54% to 58%.", "in_r²SCAN": {"guest's_neighbours_within_1.25_times_its_shortest_bonds_A": {"Cu": [2.05, 2.08, 2.09, 2.09, 2.12, 2.12, 2.31, 2.31], "C": [2.53, 2.53]}, "widening_over_the_clean_boundary_A": 0.13, "grains'_slide_from_the_start_A": 0.04, "largest_change_in_a_distance_under_3.5_A_from_the_start_A": 0.25, "guest's_Bader_charge_e": -0.9}, "notes_on_the_results": {"doubts": ["In r²SCAN and PBEsol and LAK this cell or the clean one lacks the second, refined self-consistent run, so their difference is less sure."]}}], "the_boundary": {"about": "In r²SCAN, for the clean boundary in the periodic bicrystal. A bond joins atoms within 3.05 Å. An atom is disturbed if its neighbours lie, as a root mean square, over a tenth of the shortest bond from their places in either grain.", "lattice_constants_A": [3.576, 3.576, 3.576], "energy_J_m2": 0.893, "excess_volume_A3_per_A2": 0.22, "repeat's_area_A2": 27.9, "the_boundary's_plane_is": "a glide plane", "disturbed_atoms_per_nm2": 43.1, "net_bonds_missing_per_nm2": 21.5, "shortest_distances_A": {"bicrystal": {"Cu–Cu": 2.39}, "bulk": {"Cu–Cu": 2.53}}}, "structure_at_3.59_guests_per_nm2": {"guest's_place_among_the_atoms_between_counted_from_0": 28, "repeat_in_the_plane_A": [[2.5284, 0.0, 0.0], [0.0, 11.0209, 0.0]], "lower_crystal": {"fills_the_heights_below_A": -0.298, "vectors_A": [[-2.5284, 0.0, 0.0], [-1.2642, -5.5105, 0.0], [1.2642, 2.0302, 0.8203]], "atoms_A": [["Cu", 0.001, 2.759, 5.854]]}, "atoms_between_A": [["Cu", 1.265, 10.594, 0.11], ["Cu", 0.001, 5.08, 0.109], ["Cu", 0.001, 1.599, 0.932], ["Cu", 1.265, 7.114, 0.927], ["Cu", 1.265, 3.629, 1.75], ["Cu", 0.001, 9.15, 1.746], ["Cu", 0.001, 5.667, 2.564], ["Cu", 1.265, 0.154, 2.577], ["Cu", 1.265, 7.711, 3.381], ["Cu", 0.001, 2.174, 3.399], ["Cu", 0.001, 9.737, 4.218], ["Cu", 1.265, 4.215, 4.202], ["Cu", 1.265, 0.724, 5.062], ["Cu", 0.001, 6.27, 5.007], ["Cu", 0.001, 2.75, 5.847], ["Cu", 1.265, 8.303, 5.846], ["Cu", 1.265, 4.817, 6.624], ["Cu", 0.001, 10.307, 6.723], ["Cu", 0.001, 6.857, 7.455], ["Cu", 1.265, 1.293, 7.546], ["Cu", 0.001, 3.369, 8.239], ["Cu", 1.265, 8.85, 8.342], ["Cu", 1.265, 5.41, 9.056], ["Cu", 0.001, 10.878, 9.26], ["Cu", 1.265, 1.998, 9.952], ["Cu", 0.001, 7.329, 9.969], ["Cu", 0.001, 4.044, 10.659], ["Cu", 1.265, 9.273, 10.771], ["C", 0.001, 2.191, 11.607], ["Cu", 1.265, 6.004, 11.683], ["Cu", 1.265, 0.514, 11.866], ["Cu", 1.265, 3.758, 12.743], ["Cu", 0.001, 9.574, 12.832], ["Cu", 1.265, 7.557, 13.51], ["Cu", 0.001, 1.845, 13.63], ["Cu", 0.001, 5.449, 14.131], ["Cu", 1.265, 10.911, 14.478], ["Cu", 1.265, 3.431, 15.191], ["Cu", 0.001, 8.881, 15.24], ["Cu", 1.265, 6.815, 15.925], ["Cu", 0.001, 1.385, 16.055], ["Cu", 0.001, 4.851, 16.796], ["Cu", 1.265, 10.344, 16.882], ["Cu", 0.001, 8.278, 17.638], ["Cu", 1.265, 2.836, 17.666], ["Cu", 0.001, 0.793, 18.492], ["Cu", 1.265, 6.274, 18.445], ["Cu", 1.265, 9.754, 19.294], ["Cu", 0.001, 4.268, 19.292], ["Cu", 0.001, 7.724, 20.101], ["Cu", 1.265, 2.238, 20.122], ["Cu", 1.265, 5.708, 20.93], ["Cu", 0.001, 0.195, 20.933], ["Cu", 0.001, 3.681, 21.759], ["Cu", 1.265, 9.18, 21.749], ["Cu", 1.265, 1.646, 22.574], ["Cu", 0.001, 7.155, 22.571], ["Cu", 0.001, 10.635, 23.39], ["Cu", 1.265, 5.129, 23.394]], "upper_crystal": {"fills_the_heights_above_A": 23.801, "vectors_A": [[2.5284, 0.0, 0.0], [1.2642, 5.5105, 0.0], [-1.2642, -2.0302, 0.8203]], "atoms_A": [["Cu", 1.265, 2.806, 17.649]]}}, "run_times": ["r²SCAN relaxation between two leads, in our DFT code (94 atoms): 16 s on one H200.", "r²SCAN relaxation of a bicrystal and its third vector, in our DFT code (225 atoms): 22 s on one H100.", "r²SCAN relaxation of a bicrystal and its third vector, in our DFT code (224 atoms): 126 s on 32 vCPUs (AMD EPYC 9755).", "r²SCAN relaxation between two leads, in our DFT code, in which at least one calculation stopped for want of memory: 1,349 s on 32 vCPUs (Intel Xeon).", "r²SCAN relaxation between two leads, in our DFT code (377 atoms): 46 s on one H100.", "r²SCAN transmission in our DFT code, 2 runs (131 to 521 atoms): 103 to 638 s each on one H100.", "PBEsol transmission in our DFT code, 2 runs (131 to 521 atoms): 100 to 573 s each on one H100.", "LAK transmission in our DFT code, 2 runs (131 to 521 atoms): 132 to 1,634 s each on one H100.", "r²SCAN transmission in our DFT code (130 atoms): 806 s on 32 vCPUs (Intel Xeon).", "PBEsol transmission in our DFT code (130 atoms): 393 s on 32 vCPUs (AMD EPYC).", "LAK transmission in our DFT code (130 atoms): 1,317 s on 32 vCPUs (Intel Xeon).", "r²SCAN relaxation of a bicrystal and its third vector, in our DFT code, 2 runs (56 to 57 atoms): 52 to 237 s each on 16 vCPUs (AMD EPYC 9755, Intel Xeon).", "r²SCAN relaxation between two leads, in our DFT code (95 atoms): 377 s on 32 vCPUs (Intel Xeon)."]}